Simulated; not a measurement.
{"formula": "CsPaSb2", "space_group": "R-3m", "property": "Mössbauer parameters", "of": {"nucleus": "121Sb"}, "method": {"name": "r²SCAN+rVV10", "program": "dft", "known_error": "In our tests its isomer shifts missed 16 measured ones by 0.5 mm/s on average, and its quadrupole couplings missed 83 measured ones of various elements, three of them Sb's, by 10% in the median."}, "notes": ["The parameters are for atoms at rest. Velocities are for the γ ray of 37.13 keV. The coupling is eQVzz, for the ground level's tabulated quadrupole moment Q of −543 mb (Stone, IAEA, INDC(NDS)-0833, 2021).", "The isomer shift is against InSb, from the density at the nucleus by a straight line that is fitted to the measured shifts of 16 sites. In our tests that line put InSb itself at +0.47 mm/s, and not at zero. How well it ranks similar crystals hasn't been tested.", "Spin–orbit coupling is left out, which can move the gradients at and beside Pa and Sb. In our tests it moved some heavy elements' by next to nothing, and Bi's in Bi₂Se₃ by over half.", "The remaining notes are on the crystal's structure and ground state.", "Few compounds of Pa have been made, so a missing competing phase is likelier than usual.", "Without spin–orbit coupling, a narrow gap in r²SCAN+rVV10 of a compound of Sb, Te, Hg or Tl can be too wide as well as too narrow.", "With spin–orbit coupling a gap in r²SCAN+rVV10 is usually too narrow, so it needn't be nearer the real one than the gap without."], "values": {"sites": {"Sb": {"isomer_shift_mm_per_s": 0.5, "quadrupole_coupling_mm_per_s": -2.25, "Vzz_1e21_V_per_m2": 5.13, "asymmetry": 0, "Vzz_axis": "along c"}}}, "structure": {"cell": {"a": 4.541, "c": 26.431}, "sites": [["Cs", "3a", 0, 0, 0], ["Pa", "3b", 0, 0, 0.5], ["Sb", "6c", 0, 0, 0.2266]], "relaxed_in": "r²SCAN+rVV10", "starting_structure": "a calculated one from the Alexandria database"}, "ground_state": {"method": "r²SCAN+rVV10", "program": "dft", "energy_above_hull_meV_per_atom": 32, "magnetic_order": "none"}, "notes_on_the_results": {"notes": ["By Löwdin's projections, Sb's valence shell holds 1.52 s and 3.57 p electrons, of which the p orbital along the axis of Vzz holds 1.17 electrons, and the two across it 1.20 each on average. These counts move charge from anions to cations, so they compare only between sites with like neighbours, and to about 0.03 electron. In our tests an imbalance of under 0.2 electron followed the gradient poorly. In a few test crystals an s electron was worth about −19 mm/s of shift, and a p electron +1."]}, "run_times": {"this_property": ["r²SCAN+rVV10 single point with electric field gradients (4 atoms, 256 k-points): 32 s on 4 vCPUs (Intel Xeon).", "r²SCAN+rVV10 single point (4 atoms, 256 k-points): 26 s on 4 vCPUs (Intel Xeon).", "Together these used 3.9 vCPU-minutes."]}}